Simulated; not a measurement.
{"formula": "Y4GeTe4", "space_group": "C2/m", "property": "point defect", "of": {"defect": "interstitial Ge"}, "method": {"name": "HSE06 supercell at one k-point, with the atoms held where r²SCAN+rVV10 left them after a search in PBEsol, and corrected for its size", "program": "VASP 6.6.1, with our DFT code for the band gap and the permittivities, and pydefect 0.10.1 for the correction", "known_error": "This sort of defect wasn't checked systematically, but donors' levels deeper than 0.1 eV were 0.3 eV from measured ones on average, and anion vacancies' 0.5 eV; those tests had no host whose gap r²SCAN closes."}, "notes": ["A shallow level's depth isn't the hybrid's own, since the model takes its mass and permittivity from the study in r²SCAN."], "caution": "Some of these results are doubtful; see the notes after them.", "structure": {"cell": {"a": 14.326, "b": 4.29, "c": 10.53, "beta": 120.02}, "sites": [["Y", "4i", 0.1922, 0, 0.2917], ["Y", "4i", 0.4102, 0, 0.0944], ["Ge", "2a", 0, 0, 0], ["Te", "4i", 0.1945, 0, 0.7979], ["Te", "4i", 0.3987, 0, 0.5952]], "relaxed_in": "r²SCAN+rVV10", "starting_structure": "a guess, made by putting other elements into another crystal's structure, and relaxing or resizing it with learned potentials"}, "values": {"host_band_gap_eV": 0.17, "stable_charges": [2, 1, 0], "further_charges_may_be_stable": true, "transition_levels": [{"charges": "+2/+1", "above_valence_band_eV": 0.14, "below_conduction_band_eV": 0.03, "kind": "shallow donor"}, {"charges": "+1/0", "above_valence_band_eV": 0.17, "below_conduction_band_eV": 0.0, "kind": "shallow donor"}]}, "ground_state": {"method": "r²SCAN+rVV10", "program": "our DFT code", "energy_above_hull_meV_per_atom": 0, "magnetic_order": "none"}, "notes_on_the_results": {"notes": ["Charges from +4 to 0 were calculated, in a supercell of 54 atoms whose images lie 11.3 Å apart. There, at one mean-value k-point, away from Γ, VASP relaxed 29 defect structures with PBEsol, and then, with r²SCAN+rVV10, the best at each charge that the defect held. A relaxation stops, often at its first step in the second functional, once it is predicted to gain under 4 meV more in the first or 8 meV in the second, and that gain is counted. One that runs out of steps may have up to 50 meV left. The size correction (after Kumagai and Oba) uses a static permittivity of 17 to 24 by axis, from our DFT code's perturbation theory with r²SCAN. That functional gives this crystal next to no gap, so the permittivity is a rough one, from a coarse k-mesh that avoids the points of high symmetry.", "VASP then ran HSE06 on two of the defect's structures and on the perfect cell, with the atoms held. Those are the states that were stable in r²SCAN or might become so, and the hybrid hasn't tested any other charge. The valence-band top is the perfect cell's highest level, moved by r²SCAN's step from its k-point to the true top, and the gap of 0.2 eV is HSE06's by our DFT code. Spin–orbit coupling is left out, and may narrow that gap by up to a few tenths of an eV.", "As the Fermi level rises through the gap, the defect's charge goes from +2 to +1, then 0. (+2/+1) is shallow: no deeper state of its electron was found, and a hydrogen-like model with a calculated band mass of 0.25 free-electron masses binds it by roughly 0.032 eV. (+1/0) is shallow: no deeper state of its electron was found, and a hydrogen-like model with a calculated band mass of 0.25 free-electron masses binds it by under 0.01 eV. No negative state was found to be stable in the gap.", "Counting from the valence-band top, the study from r²SCAN+rVV10's energies, in the same gap, has (+2/+1) shallow, about 0.032 eV from the conduction-band bottom by a hydrogen-like model; (+1/0) shallow, under 0.01 eV from the conduction-band bottom by a hydrogen-like model.", "At a charge of +2, it has 6 Te at 2.95 to 3.00 Å.", "In HSE06 some of the charge is in a band at a charge of +1, so that state is left out.", "No run was made at a negative charge, since the search stops where PBEsol shows no level of the defect's own for more electrons, so such a state isn't ruled out.", "These further numbers aren't settled. A state at a charge of +1 isn't counted, since some of the charge is in a band. If it is counted, then by HSE06's own states, at +2 and +1, (+2/+1) lies 0.01 eV below the conduction-band bottom. The energy of so spread an electron depends on the cell. At its one k-point, the perfect crystal's lowest empty level lies 0.25 eV above the conduction-band bottom, and the electron gains up to 0.08 eV by exchange with itself.", "Only its likeliest places were calculated, so a lower one may have been missed. With so narrow a gap in r²SCAN the bands are far from parabolic, so the band mass is rough, and so is a shallow level's depth. Only the nearest neighbours are listed, so longer bonds may be left out.", "In r²SCAN+rVV10 the crystal's bands meet or nearly do, so its step to the valence-band top is rough.", "The remaining notes are on the crystal's structure and ground state.", "The ground state's bands, in r²SCAN+rVV10, touch or overlap only slightly, and that functional can close a real gap."]}, "run_times": {"this_property": ["Our DFT code, r²SCAN single point (9 atoms, 36 k-points): 16 s on 4 vCPUs (Intel Xeon).", "Our DFT code, r²SCAN single point (9 atoms, 300 k-points): 16 s on 16 vCPUs (Intel Xeon).", "Our DFT code, r²SCAN single point with band energies, 2 runs (9 atoms, 180 k-points): 9 s (bands at 27 k-points) and 21 s (bands at 233 k-points) on 16 vCPUs.", "Our DFT code, r²SCAN single point with band energies (9 atoms, 81 k-points, bands at 4 k-points): 22 s on 4 vCPUs (Intel Xeon).", "Our DFT code, HSE06 single point with band energies, 2 runs (9 atoms, 81 k-points, bands at 5 k-points): 3.5 to 4.8 min each on 16 vCPUs.", "Our DFT code, r²SCAN DFPT permittivity and Born charges with their ground state (9 atoms, 30 k-points): 2.5 min on 16 vCPUs (Intel Xeon).", "Our DFT code, r²SCAN DFPT Γ-point phonons with their ground state (9 atoms, 30 k-points): 4.7 min on 16 vCPUs (AMD EPYC).", "pydefect, finite-size charge corrections, 25 runs: 2 to 3 s each on 4 vCPUs, summing to 56 s.", "Its runs, timed or not, include those on the perfect crystal, and the semilocal search for the defect's structures."]}}